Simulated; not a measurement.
{"series": "exchange with a surface group, as the reaction changes (crystal: GaN; face: (11-20); cover of the other sites: none; other atom's group: H; at a surface Ga atom)", "what_changes": "the reaction", "about": "These values are gathered from the members' own records, and the series may have further members that aren't given here. A pair of members is compared in the methods that have both. The methods disagree on it if two put it in opposite orders, each by more than any stated margin, and it's otherwise too close to tell if one is within that margin. Signs are counted likewise. A percentage is null where the mean size is within the margin. Agreement between methods doesn't show that they're right.", "quantities": [{"quantity": "the barrier from the lowest earlier minimum on the surface to the saddle, in eV", "methods_and_checks": ["Plane-wave PAW DFT on slabs in VASP 6.6.1, with no zero-point terms. A learned potential proposed the structures, r²SCAN+rVV10 converged them, and any other method is a single point on those. This sort of step hasn't been checked against measurements. Where 17 of our saddles' energies from the gas were set against experiments, mostly for small molecules on silicon and metals, r²SCAN+rVV10 was off by 0.38 eV on average (70% of their mean size), and too low in 16. On the same structures the error was 0.30 eV (55%) in rev-vdW-DF2, 0.28 eV (51%) in RPBE. These checks, and any counts of repeated searches, are from calculations in our DFT code, another code. On our DFT code's structures for 81 cases, VASP's barriers and energies differed from that code's by a mean 0.016 eV in r²SCAN+rVV10 (1.4% of their mean size), by 0.009 eV or less in HSE06-D3(BJ) and RPBE (under 1%), and by 0.031 eV in rev-vdW-DF2 (3%). In the 38 quickest of 64 cases that were repeated whole, r²SCAN+rVV10's values differed by a median 0.013 eV (1%). But three of those searches ended with another path or site, and had values up to fourfold, or 1.5 eV, apart. RPBE has no dispersion term, so can put a state that dispersion binds, as it does a large adsorbed molecule, far too high. The methods' agreement is therefore also counted without it."], "members": [{"member": "H₂O(g) + CH₃* → OH* + CH₄(g)", "note": "Only a part of the step has a saddle."}, {"member": "H₂O(g) + Cl* → OH* + HCl(g)", "note": "The path rises with no saddle."}, {"member": "H₂O(g) + H* → OH* + H₂(g)", "note": "Its own record lists a doubt. It counts from the gas bound at another site.", "r²SCAN+rVV10": 1.83, "HSE06-D3(BJ)": 1.9, "rev-vdW-DF2": 1.76, "RPBE": 1.69}, {"member": "NH₃(g) + Cl* → NH₂* + HCl(g)", "note": "The path rises with no saddle."}, {"member": "N₂H₄(g) + CH₃* → N₂H₃* + CH₄(g)", "note": "Its own record lists a doubt. In its lowest product the fragment is on a neighbouring Ga atom, and the group's own site is bare, so the reaction energy includes any difference between those sites.", "r²SCAN+rVV10": 1.8, "HSE06-D3(BJ)": 1.89, "rev-vdW-DF2": 1.76, "RPBE": 1.9}, {"member": "N₂H₄(g) + Cl* → N₂H₃* + HCl(g)", "note": "No saddle was found, and the barrier is unknown."}, {"member": "N₂H₄(g) + H* → N₂H₃* + H₂(g)", "r²SCAN+rVV10": 1.7, "HSE06-D3(BJ)": 1.79, "rev-vdW-DF2": 1.59, "RPBE": 1.6}], "agreement": {"margin": 0.03, "all methods but RPBE": {"on_each_member's_sign": {"agree": 3, "disagree": 0}, "on_each_pair's_order": {"agree": 2, "disagree": 0, "too_close_to_tell": 1}}, "all methods": {"on_each_member's_sign": {"agree": 3, "disagree": 0}, "on_each_pair's_order": {"agree": 2, "disagree": 0, "too_close_to_tell": 1}}, "HSE06-D3(BJ) against r²SCAN+rVV10": {"on_each_member's_sign": {"agree": 3, "disagree": 0}, "on_each_pair's_order": {"agree": 2, "disagree": 0, "too_close_to_tell": 1}, "mean_difference": 0.0833, "mean_absolute_difference_as_percent_of_the_mean_size": 4.7, "mean_absolute_difference_in_changes_between_members_as_percent_of_their_mean_size": 15.4}, "rev-vdW-DF2 against r²SCAN+rVV10": {"on_each_member's_sign": {"agree": 3, "disagree": 0}, "on_each_pair's_order": {"agree": 2, "disagree": 0, "too_close_to_tell": 1}, "mean_difference": -0.0733, "mean_absolute_difference_as_percent_of_the_mean_size": 4.1, "mean_absolute_difference_in_changes_between_members_as_percent_of_their_mean_size": 53.8}, "RPBE against r²SCAN+rVV10": {"on_each_member's_sign": {"agree": 3, "disagree": 0}, "on_each_pair's_order": {"agree": 2, "disagree": 0, "too_close_to_tell": 1}, "mean_difference": -0.0467, "mean_absolute_difference_as_percent_of_the_mean_size": 6.4, "mean_absolute_difference_in_changes_between_members_as_percent_of_their_mean_size": 184.6}}}, {"quantity": "the largest rise on the whole way from the reactants to the products, any desorption included, in eV", "methods_and_checks": ["Plane-wave PAW DFT on slabs in VASP 6.6.1, with no zero-point terms. A learned potential proposed the structures, r²SCAN+rVV10 converged them, and any other method is a single point on those. This sort of step hasn't been checked against measurements. Where 17 of our saddles' energies from the gas were set against experiments, mostly for small molecules on silicon and metals, r²SCAN+rVV10 was off by 0.38 eV on average (70% of their mean size), and too low in 16. On the same structures the error was 0.30 eV (55%) in rev-vdW-DF2, 0.28 eV (51%) in RPBE. These checks, and any counts of repeated searches, are from calculations in our DFT code, another code. On our DFT code's structures for 81 cases, VASP's barriers and energies differed from that code's by a mean 0.016 eV in r²SCAN+rVV10 (1.4% of their mean size), by 0.009 eV or less in HSE06-D3(BJ) and RPBE (under 1%), and by 0.031 eV in rev-vdW-DF2 (3%). In the 38 quickest of 64 cases that were repeated whole, r²SCAN+rVV10's values differed by a median 0.013 eV (1%). But three of those searches ended with another path or site, and had values up to fourfold, or 1.5 eV, apart. RPBE has no dispersion term, so can put a state that dispersion binds, as it does a large adsorbed molecule, far too high. The methods' agreement is therefore also counted without it."], "members": [{"member": "H₂O(g) + CH₃* → OH* + CH₄(g)", "note": "Its own record lists a doubt. Its largest rise ends at a product far above its lowest. In its lowest product the fragment is on a neighbouring Ga atom, and the group's own site is bare, so the reaction energy includes any difference between those sites.", "r²SCAN+rVV10": 1.46, "HSE06-D3(BJ)": 1.47, "rev-vdW-DF2": 1.29, "RPBE": 1.35}, {"member": "H₂O(g) + Cl* → OH* + HCl(g)", "note": "No saddle was found. Its own record lists a doubt. It counts from the gas bound at another site.", "r²SCAN+rVV10": 2.35, "HSE06-D3(BJ)": 2.36, "rev-vdW-DF2": 2.09, "RPBE": 1.57}, {"member": "H₂O(g) + H* → OH* + H₂(g)", "note": "Its own record lists a doubt. It counts from the gas bound at another site.", "r²SCAN+rVV10": 1.83, "HSE06-D3(BJ)": 1.9, "rev-vdW-DF2": 1.76, "RPBE": 1.69}, {"member": "NH₃(g) + Cl* → NH₂* + HCl(g)", "note": "No saddle was found. Its own record lists a doubt. It counts from the gas bound at another site. In its lowest product the fragment is on a neighbouring Ga atom, and the group's own site is bare, so the reaction energy includes any difference between those sites.", "r²SCAN+rVV10": 2.94, "HSE06-D3(BJ)": 2.96, "rev-vdW-DF2": 2.66, "RPBE": 2.15}, {"member": "N₂H₄(g) + CH₃* → N₂H₃* + CH₄(g)", "note": "Its own record lists a doubt. In its lowest product the fragment is on a neighbouring Ga atom, and the group's own site is bare, so the reaction energy includes any difference between those sites.", "r²SCAN+rVV10": 1.8, "HSE06-D3(BJ)": 1.89, "rev-vdW-DF2": 1.76, "RPBE": 1.9}, {"member": "N₂H₄(g) + Cl* → N₂H₃* + HCl(g)", "note": "No saddle was found, and the barrier is unknown."}, {"member": "N₂H₄(g) + H* → N₂H₃* + H₂(g)", "r²SCAN+rVV10": 1.7, "HSE06-D3(BJ)": 1.79, "rev-vdW-DF2": 1.59, "RPBE": 1.6}], "agreement": {"margin": 0.03, "all methods but RPBE": {"on_each_member's_sign": {"agree": 6, "disagree": 0}, "on_each_pair's_order": {"agree": 14, "disagree": 0, "too_close_to_tell": 1}}, "all methods": {"on_each_member's_sign": {"agree": 6, "disagree": 0}, "on_each_pair's_order": {"agree": 11, "disagree": 2, "too_close_to_tell": 2}}, "HSE06-D3(BJ) against r²SCAN+rVV10": {"on_each_member's_sign": {"agree": 6, "disagree": 0}, "on_each_pair's_order": {"agree": 14, "disagree": 0, "too_close_to_tell": 1}, "mean_difference": 0.0483, "mean_absolute_difference_as_percent_of_the_mean_size": 2.4, "mean_absolute_difference_in_changes_between_members_as_percent_of_their_mean_size": 7.4}, "rev-vdW-DF2 against r²SCAN+rVV10": {"on_each_member's_sign": {"agree": 6, "disagree": 0}, "on_each_pair's_order": {"agree": 14, "disagree": 0, "too_close_to_tell": 1}, "mean_difference": -0.155, "mean_absolute_difference_as_percent_of_the_mean_size": 7.7, "mean_absolute_difference_in_changes_between_members_as_percent_of_their_mean_size": 19.5}, "RPBE against r²SCAN+rVV10": {"on_each_member's_sign": {"agree": 6, "disagree": 0}, "on_each_pair's_order": {"agree": 11, "disagree": 2, "too_close_to_tell": 2}, "mean_difference": -0.303, "mean_absolute_difference_as_percent_of_the_mean_size": 16.7, "mean_absolute_difference_in_changes_between_members_as_percent_of_their_mean_size": 69.5}}}, {"quantity": "the saddle's energy from the gas, in eV", "methods_and_checks": ["Plane-wave PAW DFT on slabs in VASP 6.6.1, with no zero-point terms. A learned potential proposed the structures, r²SCAN+rVV10 converged them, and any other method is a single point on those. This sort of step hasn't been checked against measurements. Where 17 of our saddles' energies from the gas were set against experiments, mostly for small molecules on silicon and metals, r²SCAN+rVV10 was off by 0.38 eV on average (70% of their mean size), and too low in 16. On the same structures the error was 0.30 eV (55%) in rev-vdW-DF2, 0.28 eV (51%) in RPBE. These checks, and any counts of repeated searches, are from calculations in our DFT code, another code. On our DFT code's structures for 81 cases, VASP's barriers and energies differed from that code's by a mean 0.016 eV in r²SCAN+rVV10 (1.4% of their mean size), by 0.009 eV or less in HSE06-D3(BJ) and RPBE (under 1%), and by 0.031 eV in rev-vdW-DF2 (3%). In the 38 quickest of 64 cases that were repeated whole, r²SCAN+rVV10's values differed by a median 0.013 eV (1%). But three of those searches ended with another path or site, and had values up to fourfold, or 1.5 eV, apart. RPBE has no dispersion term, so can put a state that dispersion binds, as it does a large adsorbed molecule, far too high. The methods' agreement is therefore also counted without it."], "members": [{"member": "H₂O(g) + CH₃* → OH* + CH₄(g)", "note": "Only a part of the step has a saddle."}, {"member": "H₂O(g) + Cl* → OH* + HCl(g)", "note": "The path rises with no saddle."}, {"member": "H₂O(g) + H* → OH* + H₂(g)", "note": "Its own record lists a doubt.", "r²SCAN+rVV10": 0.05, "HSE06-D3(BJ)": 0.22, "rev-vdW-DF2": 0.14, "RPBE": 0.6}, {"member": "NH₃(g) + Cl* → NH₂* + HCl(g)", "note": "The path rises with no saddle."}, {"member": "N₂H₄(g) + CH₃* → N₂H₃* + CH₄(g)", "note": "Its own record lists a doubt. In its lowest product the fragment is on a neighbouring Ga atom, and the group's own site is bare, so the reaction energy includes any difference between those sites.", "r²SCAN+rVV10": -0.52, "HSE06-D3(BJ)": -0.32, "rev-vdW-DF2": -0.37, "RPBE": 0.73}, {"member": "N₂H₄(g) + Cl* → N₂H₃* + HCl(g)", "note": "No saddle was found, and the barrier is unknown."}, {"member": "N₂H₄(g) + H* → N₂H₃* + H₂(g)", "r²SCAN+rVV10": -0.36, "HSE06-D3(BJ)": -0.24, "rev-vdW-DF2": -0.29, "RPBE": 0.41}], "agreement": {"margin": 0.03, "all methods but RPBE": {"on_each_member's_sign": {"agree": 3, "disagree": 0}, "on_each_pair's_order": {"agree": 3, "disagree": 0}}, "all methods": {"on_each_member's_sign": {"agree": 1, "disagree": 2}, "on_each_pair's_order": {"agree": 1, "disagree": 2}}, "HSE06-D3(BJ) against r²SCAN+rVV10": {"on_each_member's_sign": {"agree": 3, "disagree": 0}, "on_each_pair's_order": {"agree": 3, "disagree": 0}, "mean_difference": 0.163, "mean_absolute_difference_as_percent_of_the_mean_size": 52.7, "mean_absolute_difference_in_changes_between_members_as_percent_of_their_mean_size": 14.0}, "rev-vdW-DF2 against r²SCAN+rVV10": {"on_each_member's_sign": {"agree": 3, "disagree": 0}, "on_each_pair's_order": {"agree": 3, "disagree": 0}, "mean_difference": 0.103, "mean_absolute_difference_as_percent_of_the_mean_size": 33.3, "mean_absolute_difference_in_changes_between_members_as_percent_of_their_mean_size": 14.0}, "RPBE against r²SCAN+rVV10": {"on_each_member's_sign": {"agree": 1, "disagree": 2}, "on_each_pair's_order": {"agree": 1, "disagree": 2}, "mean_difference": 0.857, "mean_absolute_difference_as_percent_of_the_mean_size": 276.3, "mean_absolute_difference_in_changes_between_members_as_percent_of_their_mean_size": 122.8}}}, {"quantity": "the adsorption energy, in eV", "methods_and_checks": ["Plane-wave PAW DFT on slabs in VASP 6.6.1, with no zero-point terms. A learned potential proposed the structures, r²SCAN+rVV10 converged them, and any other method is a single point on those. This sort of step hasn't been checked against measurements. Where 17 of our saddles' energies from the gas were set against experiments, mostly for small molecules on silicon and metals, r²SCAN+rVV10 was off by 0.38 eV on average (70% of their mean size), and too low in 16. On the same structures the error was 0.30 eV (55%) in rev-vdW-DF2, 0.28 eV (51%) in RPBE. These checks, and any counts of repeated searches, are from calculations in our DFT code, another code. On our DFT code's structures for 81 cases, VASP's barriers and energies differed from that code's by a mean 0.016 eV in r²SCAN+rVV10 (1.4% of their mean size), by 0.009 eV or less in HSE06-D3(BJ) and RPBE (under 1%), and by 0.031 eV in rev-vdW-DF2 (3%). In the 38 quickest of 64 cases that were repeated whole, r²SCAN+rVV10's values differed by a median 0.013 eV (1%). But three of those searches ended with another path or site, and had values up to fourfold, or 1.5 eV, apart. RPBE has no dispersion term, so can put a state that dispersion binds, as it does a large adsorbed molecule, far too high. The methods' agreement is therefore also counted without it."], "members": [{"member": "H₂O(g) + CH₃* → OH* + CH₄(g)", "note": "Its own record lists a doubt. Its largest rise ends at a product far above its lowest. In its lowest product the fragment is on a neighbouring Ga atom, and the group's own site is bare, so the reaction energy includes any difference between those sites.", "r²SCAN+rVV10": -1.66, "HSE06-D3(BJ)": -1.52, "rev-vdW-DF2": -1.45, "RPBE": -0.86}, {"member": "H₂O(g) + Cl* → OH* + HCl(g)", "note": "Its own record lists a doubt.", "r²SCAN+rVV10": -1.75, "HSE06-D3(BJ)": -1.63, "rev-vdW-DF2": -1.56, "RPBE": -0.99}, {"member": "H₂O(g) + H* → OH* + H₂(g)", "note": "Its own record lists a doubt.", "r²SCAN+rVV10": -1.78, "HSE06-D3(BJ)": -1.68, "rev-vdW-DF2": -1.61, "RPBE": -1.09}, {"member": "NH₃(g) + Cl* → NH₂* + HCl(g)", "note": "Its own record lists a doubt. In its lowest product the fragment is on a neighbouring Ga atom, and the group's own site is bare, so the reaction energy includes any difference between those sites.", "r²SCAN+rVV10": -2.0, "HSE06-D3(BJ)": -1.95, "rev-vdW-DF2": -1.82, "RPBE": -1.21}, {"member": "N₂H₄(g) + CH₃* → N₂H₃* + CH₄(g)", "note": "Its own record lists a doubt. In its lowest product the fragment is on a neighbouring Ga atom, and the group's own site is bare, so the reaction energy includes any difference between those sites.", "r²SCAN+rVV10": -2.32, "HSE06-D3(BJ)": -2.21, "rev-vdW-DF2": -2.13, "RPBE": -1.17}, {"member": "N₂H₄(g) + Cl* → N₂H₃* + HCl(g)", "note": "Its own record lists a doubt. In its lowest product the fragment is on a neighbouring Ga atom, and the group's own site is bare, so the reaction energy includes any difference between those sites.", "r²SCAN+rVV10": -2.16, "HSE06-D3(BJ)": -2.1, "rev-vdW-DF2": -1.97, "RPBE": -1.24}, {"member": "N₂H₄(g) + H* → N₂H₃* + H₂(g)", "r²SCAN+rVV10": -2.06, "HSE06-D3(BJ)": -2.02, "rev-vdW-DF2": -1.88, "RPBE": -1.18}], "agreement": {"margin": 0.03, "all methods but RPBE": {"on_each_member's_sign": {"agree": 7, "disagree": 0}, "on_each_pair's_order": {"agree": 20, "disagree": 0, "too_close_to_tell": 1}}, "all methods": {"on_each_member's_sign": {"agree": 7, "disagree": 0}, "on_each_pair's_order": {"agree": 15, "disagree": 2, "too_close_to_tell": 4}}, "HSE06-D3(BJ) against r²SCAN+rVV10": {"on_each_member's_sign": {"agree": 7, "disagree": 0}, "on_each_pair's_order": {"agree": 20, "disagree": 0, "too_close_to_tell": 1}, "mean_difference": 0.0886, "mean_absolute_difference_as_percent_of_the_mean_size": 4.5, "mean_absolute_difference_in_changes_between_members_as_percent_of_their_mean_size": 15.9}, "rev-vdW-DF2 against r²SCAN+rVV10": {"on_each_member's_sign": {"agree": 7, "disagree": 0}, "on_each_pair's_order": {"agree": 20, "disagree": 0, "too_close_to_tell": 1}, "mean_difference": 0.187, "mean_absolute_difference_as_percent_of_the_mean_size": 9.5, "mean_absolute_difference_in_changes_between_members_as_percent_of_their_mean_size": 4.9}, "RPBE against r²SCAN+rVV10": {"on_each_member's_sign": {"agree": 7, "disagree": 0}, "on_each_pair's_order": {"agree": 15, "disagree": 2, "too_close_to_tell": 4}, "mean_difference": 0.856, "mean_absolute_difference_as_percent_of_the_mean_size": 43.6, "mean_absolute_difference_in_changes_between_members_as_percent_of_their_mean_size": 58.1}}}, {"quantity": "the reaction energy, in eV", "methods_and_checks": ["Plane-wave PAW DFT on slabs in VASP 6.6.1, with no zero-point terms. A learned potential proposed the structures, r²SCAN+rVV10 converged them, and any other method is a single point on those. This sort of step hasn't been checked against measurements. Where 17 of our saddles' energies from the gas were set against experiments, mostly for small molecules on silicon and metals, r²SCAN+rVV10 was off by 0.38 eV on average (70% of their mean size), and too low in 16. On the same structures the error was 0.30 eV (55%) in rev-vdW-DF2, 0.28 eV (51%) in RPBE. These checks, and any counts of repeated searches, are from calculations in our DFT code, another code. On our DFT code's structures for 81 cases, VASP's barriers and energies differed from that code's by a mean 0.016 eV in r²SCAN+rVV10 (1.4% of their mean size), by 0.009 eV or less in HSE06-D3(BJ) and RPBE (under 1%), and by 0.031 eV in rev-vdW-DF2 (3%). In the 38 quickest of 64 cases that were repeated whole, r²SCAN+rVV10's values differed by a median 0.013 eV (1%). But three of those searches ended with another path or site, and had values up to fourfold, or 1.5 eV, apart. RPBE has no dispersion term, so can put a state that dispersion binds, as it does a large adsorbed molecule, far too high. The methods' agreement is therefore also counted without it."], "members": [{"member": "H₂O(g) + CH₃* → OH* + CH₄(g)", "note": "Its own record lists a doubt. Its largest rise ends at a product far above its lowest. In its lowest product the fragment is on a neighbouring Ga atom, and the group's own site is bare, so the reaction energy includes any difference between those sites.", "r²SCAN+rVV10": -0.97, "HSE06-D3(BJ)": -0.88, "rev-vdW-DF2": -0.9, "RPBE": -0.9}, {"member": "H₂O(g) + Cl* → OH* + HCl(g)", "note": "Its own record lists a doubt.", "r²SCAN+rVV10": 0.59, "HSE06-D3(BJ)": 0.73, "rev-vdW-DF2": 0.53, "RPBE": 0.58}, {"member": "H₂O(g) + H* → OH* + H₂(g)", "note": "Its own record lists a doubt.", "r²SCAN+rVV10": -0.58, "HSE06-D3(BJ)": -0.43, "rev-vdW-DF2": -0.57, "RPBE": -0.31}, {"member": "NH₃(g) + Cl* → NH₂* + HCl(g)", "note": "Its own record lists a doubt. In its lowest product the fragment is on a neighbouring Ga atom, and the group's own site is bare, so the reaction energy includes any difference between those sites.", "r²SCAN+rVV10": 0.87, "HSE06-D3(BJ)": 0.9, "rev-vdW-DF2": 0.8, "RPBE": 0.85}, {"member": "N₂H₄(g) + CH₃* → N₂H₃* + CH₄(g)", "note": "Its own record lists a doubt. In its lowest product the fragment is on a neighbouring Ga atom, and the group's own site is bare, so the reaction energy includes any difference between those sites.", "r²SCAN+rVV10": -1.34, "HSE06-D3(BJ)": -1.18, "rev-vdW-DF2": -1.27, "RPBE": -0.84}, {"member": "N₂H₄(g) + Cl* → N₂H₃* + HCl(g)", "note": "Its own record lists a doubt. In its lowest product the fragment is on a neighbouring Ga atom, and the group's own site is bare, so the reaction energy includes any difference between those sites.", "r²SCAN+rVV10": 0.15, "HSE06-D3(BJ)": 0.29, "rev-vdW-DF2": 0.1, "RPBE": 0.55}, {"member": "N₂H₄(g) + H* → N₂H₃* + H₂(g)", "r²SCAN+rVV10": -0.89, "HSE06-D3(BJ)": -0.73, "rev-vdW-DF2": -0.84, "RPBE": -0.16}], "agreement": {"margin": 0.03, "all methods but RPBE": {"on_each_member's_sign": {"agree": 7, "disagree": 0}, "on_each_pair's_order": {"agree": 21, "disagree": 0}}, "all methods": {"on_each_member's_sign": {"agree": 7, "disagree": 0}, "on_each_pair's_order": {"agree": 18, "disagree": 2, "too_close_to_tell": 1}}, "HSE06-D3(BJ) against r²SCAN+rVV10": {"on_each_member's_sign": {"agree": 7, "disagree": 0}, "on_each_pair's_order": {"agree": 21, "disagree": 0}, "mean_difference": 0.124, "mean_absolute_difference_as_percent_of_the_mean_size": 16.1, "mean_absolute_difference_in_changes_between_members_as_percent_of_their_mean_size": 5.0}, "rev-vdW-DF2 against r²SCAN+rVV10": {"on_each_member's_sign": {"agree": 7, "disagree": 0}, "on_each_pair's_order": {"agree": 21, "disagree": 0}, "mean_difference": 0.00286, "mean_absolute_difference_as_percent_of_the_mean_size": 7.1, "mean_absolute_difference_in_changes_between_members_as_percent_of_their_mean_size": 7.2}, "RPBE against r²SCAN+rVV10": {"on_each_member's_sign": {"agree": 7, "disagree": 0}, "on_each_pair's_order": {"agree": 18, "disagree": 2, "too_close_to_tell": 1}, "mean_difference": 0.277, "mean_absolute_difference_as_percent_of_the_mean_size": 37.1, "mean_absolute_difference_in_changes_between_members_as_percent_of_their_mean_size": 33.4}}}]}